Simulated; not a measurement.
{"formula": "UO3", "space_group": "Pm-3m", "property": "point defect", "of": {"defect": "N on O's site"}, "method": {"name": "r²SCAN supercell at one k-point, searched from several starting structures in PBEsol, corrected for its size, and set against HSE06's band edges", "program": "VASP 6.6.1, with our DFT code for the band edges and the permittivity, and pydefect 0.10.1 for the correction", "known_error": "Twenty-four acceptors' levels were 0.26 eV from measured ones on average, and mostly too deep; formation energies were 0.5 eV off for Schottky and Frenkel pairs, nearly all in halides, and a like calculation of neutral oxygen vacancies was 0.8 eV off."}, "notes": ["The band edges are HSE06's, by our DFT code, 3.2 eV apart. Aligned by the mean electrostatic potential, HSE06's valence-band top lies 0.70 eV below r²SCAN's, and its conduction-band bottom 0.68 eV above r²SCAN's, whose gap is 1.86 eV with the supercell's settings. These values leave out spin–orbit coupling, which narrows the ground state's gap by 0.84 eV. Unless it is said below, a deep level stays put while those edges move, so its depth changes by that edge's shift.", "The remaining notes are on the crystal's structure and ground state.", "A real form can lie above another if it is made at high pressure or temperature. DFT can also misrank two forms, as r²SCAN puts rutile above anatase, and hcp Co above bcc.", "Where empty 5f levels set the gap, that in r²SCAN can be far narrower than a hybrid functional's, and we haven't tested it against measurement.", "With spin–orbit coupling a gap in r²SCAN is usually too narrow, so it needn't be nearer the real one than the gap without."], "caution": "Some of these results are doubtful; see the notes after them.", "values": {"stable_charges": null, "transition_levels": null, "formation_energy_with_fermi_level_at_valence_band_top_eV": null, "formation_energy_with_fermi_level_in_mid_gap_eV": null}, "structure": {"cell": {"a": 4.14}, "sites": [["U", "1a", 0, 0, 0], ["O", "3d", 0.5, 0, 0]], "relaxed_in": "r²SCAN", "starting_structure": "a measured one from the Crystallography Open Database"}, "ground_state": {"method": "r²SCAN", "program": "our DFT code", "energy_above_hull_meV_per_atom": 19, "magnetic_order": "none"}, "notes_on_the_results": {"notes": ["Charges from +3 to −1 were calculated, in a supercell of 48 atoms whose images lie 10.1 Å apart. There, at one mean-value k-point, away from Γ, VASP relaxed 19 defect structures with PBEsol, and then, with r²SCAN, the best at each charge that the defect held. A relaxation stops, often at its first step in the second functional, once it is predicted to gain under 4 meV more in the first or 8 meV in the second, and that gain is counted. One that runs out of steps may have up to 50 meV left. The size correction (after Kumagai and Oba) uses a static permittivity of 23.", "The defect's levels aren't settled, since the perfect crystal itself gains by the distortion that the defect sets off.", "What follows is what came out all the same, and none of it is settled. Started from the distortion around one of the defect's states, the perfect supercell falls by 0.19 eV in PBEsol, and each state's energy may hold a gain of that kind. As the Fermi level rises through the gap, the defect's charge goes from +3 to +2, then −1. (+3/+2) lies 1.35 eV above the valence-band top and 1.89 eV below the conduction-band bottom. (+2/−1) lies 1.76 eV above the valence-band top and 1.48 eV below the conduction-band bottom. It takes more than one electron at once (negative U), and there the charge +1 lies 0.32 eV higher and 0 lies 0.12 eV higher.", "At a charge of −1, it has 2 U at 2.02 Å, where O had 2 U at 2.07 Å. At a charge of +2, with one unpaired electron and 85% of the atoms' spin on one N and one O, it has 1 O at 1.29 Å, where O had 2 U at 2.07 Å (of which 2 U are now 2.27 to 2.39 Å away), and lies 0.8 Å off the site, and one O atom has moved 1.1 Å towards the defect's site. At a charge of +3, with two unpaired electrons and 78% of the atoms' spin on one N and one O, it has 1 O at 1.24 Å, where O had 2 U at 2.07 Å (of which 2 U are now 2.46 to 2.52 Å away), and lies 1.0 Å off the site, and one O atom has moved 1.1 Å towards the defect's site.", "At a charge of +1 it can rearrange, but the best such structure that was found misses being stable by 0.32 eV where it comes nearest: it has 1 O at 1.38 Å and 1 U at 2.08 Å, where O had 2 U at 2.07 Å (of which 1 U is now 2.37 Å away), and lies 0.8 Å off the site, and one O atom has moved 1.0 Å towards the defect's site.", "Formation energy, not settled: 4.50 eV with the Fermi level in mid-gap (−0.09 eV at the valence-band top and 3.30 eV at the conduction-band bottom), with chemical potentials, counted from the elements at 0 K, of −1.03 eV for N and −0.81 eV for O, in equilibrium with N₂ gas at 1000 K and 1 bar and solid U₃O₈. By these energies the crystal can't form from O₂ at 1000 K and 1 bar (−1.10 eV for O), so the growth that needs the least of that gas is taken, whether or not it is the best. Where the energy is below zero, the defect would form until it had moved the Fermi level.", "At a charge of −1 the defect can capture a hole from the valence-band top, which frees 1.64 eV. Its luminescence isn't settled, since its levels aren't, so these numbers are only for information. The atoms then move, by 4.1 amu^½ Å in mass-weighted distance, and give 1.05 eV to phonons, so the emission peaks at 0.59 eV. Of that relaxation, 0.20 eV is the correction for the cell's size, mostly for the ions' polarisation beyond it. The motion and its forces are only those within the cell. By the forces that set off that motion, the phonons' mean energy is 35 meV, and so the Huang–Rhys factor is 30. That makes the band 0.45 eV wide at half its height in the cold, and 0.59 eV at 300 K. The two states' parabolas cross 0.08 eV up, which is the classical barrier to capture without light. Any error in HSE06's gap passes into these energies. This capture is at the level (0/−1), 1.64 eV above the valence-band top and 1.60 eV below the conduction-band bottom. That isn't among the levels above, since the state at a charge of 0 misses being stable by 0.12 eV where it comes nearest. In that state, with one unpaired electron and 68% of the atoms' spin on one N, it has 2 U at 2.06 to 2.20 Å, where O had 2 U at 2.07 Å.", "Much of the conduction-band bottom lies on U, whose 5f levels r²SCAN misplaces, so the defect's levels are less sure than usual.", "No charge more positive than +3 was calculated, though it may reach one, so a level may be missing, and the formation energy too high. Each charge's spin was chosen at a k-point that splits degenerate levels, and in PBEsol unless another came close there, so a higher one may be the true one. Only the nearest neighbours are listed, so longer bonds may be left out.", "The remaining notes are on the crystal's structure and ground state.", "The crystal lies 19 meV per atom above another structure of this formula, one from our own calculations in space group I4/mmm."]}, "run_times": {"this_property": ["Our DFT code, r²SCAN single point (4 atoms, 128 k-points): 2 s on 4 vCPUs (AMD EPYC).", "Our DFT code, HSE06 single point (4 atoms, 128 k-points): 5 s on 16 vCPUs (Intel Xeon).", "Our DFT code, r²SCAN single point with band energies (4 atoms, 256 k-points, bands at 4 k-points): 6 s on 4 vCPUs (Intel Xeon).", "Our DFT code, r²SCAN DFPT Γ-point phonons, permittivity and Born charges with their ground state (4 atoms, 256 k-points, 256-point k-mesh for the field's response in a reduced basis, 800-point k-mesh for the sum of the electric susceptibility): 91 s on 4 vCPUs (Intel Xeon).", "pydefect, finite-size charge corrections, 22 runs: 2 to 3 s each on 4 vCPUs, summing to 48 s.", "Its runs, timed or not, include those on the perfect crystal, and any on an element, but not those behind its hull of competing phases."]}}